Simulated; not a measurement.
{"formula": "CaV2Ir2", "space_group": "I4/mmm", "property": "optical response and colour of a metal", "method": {"name": "r²SCAN", "program": "dft", "known_error": "In our tests on 21 metals, its reflectance near 633 nm missed the measured one by 4 percentage points in the median, but by 19 to 28 in copper, TiN and AuAl₂, and in an earlier test by 38 in VN."}, "notes": ["The spectrum is that of independent particles, without local fields or spin–orbit coupling. The free electrons' damping isn't calculated, but taken as 0.1 eV. The transitions between bands are smeared by 0.1 eV, and their lifetimes, which would smooth peaks and dips, are left out.", "A reflectance is a flat surface's at normal incidence, and the colour is that of its mirror reflection in daylight. They and ε are means over polarisations. The film is free-standing and has that mean ε, and the sunlight is AM1.5G. The sphere is far smaller than the wavelength, and a value for a range is a mean over photon energy. The dip is the lowest clear local minimum from 390 to 750 nm, and its place is only rough.", "These are the figures of the magnetic order that is given, and can change much with that order. The plasma energy and colour can be far off if the moments are false.", "The lowest plasmon is taken as the first energy at which ε₁ rises through zero with an ε₂ under 2, or under 5 if that zero is sharp. The strongest peak of energy loss can lie far higher. Over 8 eV ε₁ often grazes zero, so the plasmon can be many eV wide, and another zero could have counted. Its energy hasn't been tested against measurement."], "caution": "The crystal's structure or ground state is in some doubt; see the notes after the results.", "structure": {"cell": {"a": 4.239, "c": 10.127}, "sites": [["Ca", "2a", 0, 0, 0], ["V", "4d", 0, 0.5, 0.25], ["Ir", "4e", 0, 0, 0.3724]], "relaxed_in": "r²SCAN", "starting_structure": "a calculated one from the Alexandria database"}, "values": {"unscreened_plasma_energy_of_free_electrons_eV": 2.62, "polarisation_of_plasmon_and_onset": "none, as they are those of the mean ε", "lowest_plasmon_eV": 12.8, "interband_onset_eV": null, "reflectance_percent": {"450 nm": 40, "550 nm": 48, "633 nm": 48, "650 nm": 47}, "permittivity_at_633_nm": {"ε1": 5.5, "ε2": 18}, "dip_in_reflectance": {"wavelength_nm": 440, "reflectance_percent": 38}, "interband_ε2": {"0.5 eV": 65, "0.75 eV": 50, "1 eV": 40, "1.25 eV": 25, "1.5 eV": 21, "2 eV": 18, "3 eV": 12, "5 eV": 14}, "colour_CIELAB": {"L*": 75, "a*": -2, "b*": 8, "C*": 8}, "sunlight_absorbed_by_an_opaque_piece_percent": 48, "daylight_through_a_10_nm_film_percent": 27, "width_of_hyperbolic_range_eV": 0.0, "absorption_of_a_small_sphere_in_water_um2_per_um3": {"400 to 700 nm": 14, "700 to 1350 nm": 5.8}, "mean_interband_ε2_from_800_to_2500_nm": 38}, "ground_state": {"method": "r²SCAN", "program": "dft", "energy_above_hull_meV_per_atom": 42, "magnetic_order": "antiferromagnetic"}, "notes_on_the_results": {"notes": ["The free electrons' plasma energy is 2.62 eV (2.6 across c and 2.7 along c). The mean ε₁ first rises through zero at 0.29 eV, but with an ε₂ of 80 that is too damped to count as a plasmon. The lowest zero that is sharp, or has little loss, is the plasmon at 12.80 eV.", "Up to 8 eV, the mean ε₂ of the transitions between bands has a local peak of 17 at 4.0 eV. It is already over 1 at 0.3 eV, the lowest energy that is looked at, so no onset is given. A clear window, in which it stays under 1 just above the plasmon, is looked for only where the plasmon lies under 5 eV.", "At 633 nm, depending on the polarisation, it reflects 46% across c and 51% along c, a contrast of 5 points.", "Between 0.5 and 5 eV, a small sphere of it in water absorbs with its most prominent peak at 2.76 eV, where its cross-section for each volume is 19 μm² per μm³ and ε is 1.7 + 11i for the polarisation that absorbs most. By 5 eV that cross-section has risen further, to 37. The sphere's plasmon needs ε₁ near −3.5 and a small ε₂.", "From 1.18 eV to 1.79 eV, ε₁ is negative for one polarisation and positive for another, and that is the widest of several such stretches. But to count as hyperbolic it has to be larger in size than ε₂ in both, and no such range is 0.05 eV wide. Within that stretch it comes nearest at 1.36 eV, where ε is 5.9 + 20i across c and −11 + 29i along c.", "The remaining notes are on the crystal's structure and ground state.", "Only some starts reach its moments, and DFT often gives such a metal moments that the real one lacks, so this one's may not be real."]}, "run_times": {"this_property": ["r²SCAN single point with independent-particle optics (5 atoms, 972 k-points, 486-point k-mesh for the optics, 89 bands, k·p interpolation between the k-points, spin-polarised): 1.8 min on 4 vCPUs (AMD EPYC)."]}}